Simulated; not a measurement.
{"formula": "Li2MgPb", "space_group": "Fm-3m", "property": "Seebeck coefficient against doping and temperature", "of": {"carriers": "electrons"}, "method": {"name": "Boltzmann equation at a constant relaxation time, on r²SCAN's bands with spin–orbit coupling", "program": "The DFT code and BoltzTraP2 26.3.1", "known_error": "In our tests on six undoped semimetals at 300 K, it had the wrong sign in four, and missed the measured coefficients by 9 to 177 μV/K. In later tests with the DFT code on ScAs and WSi₂, whose bands overlap by over 1 eV, it had the right signs, and missed their small coefficients by up to 7 μV/K. Our only test on a doped crystal whose bands overlap by over 0.1 eV in r²SCAN was Cu₃SbSe₄, which is really a semiconductor, and there it missed measured coefficients by up to 340 μV/K."}, "notes": ["Each mass is that of one parabolic band with as many electrons and the same conductivity or Seebeck coefficient. Those are of the electrons alone, and count the undoped crystal's own among them.", "While one sign of carrier conducts, the coefficient depends on how the relaxation time changes with energy, and not on its length. The second set of values has scattering in proportion to the density of states, which in doped crystals missed measurements by more, nearly always falling short, and sometimes had the wrong sign. Among undoped semimetals it had the measured sign in CoSi, NbP, NbAs, TaAs and ScAs, but on r²SCAN's bands not in Fe₂VAl.", "Doping only moves the Fermi level in the static crystal's bands, which is crude at 10²¹ per cm³. Phonon drag and polarons are left out, and whether the crystal can be so doped or so heated isn't calculated.", "The remaining notes are on the crystal's structure and ground state.", "A real form can lie above another if it is made at high pressure or temperature. DFT can also misrank two forms, as r²SCAN puts rutile above anatase, and hcp Co above bcc."], "caution": "Some of these results are doubtful; see the notes after them.", "values": {"net_doping_per_cm3": [1e+18, 1e+19, 1e+20, 1e+21], "seebeck_coefficient_microvolt_per_K": {"300 K": [2, 2, 2, 1], "600 K": [3, 3, 3, 2], "900 K": [4, 4, 3, 2]}, "seebeck_coefficient_with_scattering_by_density_of_states_microvolt_per_K": {"300 K": [-1, -1, -2, -6], "600 K": [-4, -4, -4, -8], "900 K": [-6, -6, -6, -9]}, "conductivity_over_relaxation_time_1e18_per_ohm_m_s": {"300 K": [450, 450, 450, 450], "600 K": [460, 460, 450, 450], "900 K": [460, 460, 460, 450]}, "undoped_seebeck_coefficient_microvolt_per_K": {"300 K": 2, "600 K": 3, "900 K": 4}, "undoped_seebeck_coefficient_with_scattering_by_density_of_states_microvolt_per_K": {"300 K": -1, "600 K": -4, "900 K": -6}, "undoped_conductivity_over_relaxation_time_1e18_per_ohm_m_s": {"300 K": 450, "600 K": 460, "900 K": 460}, "undoped_carriers_of_each_sign_per_cm3": {"300 K": 2.8e+21, "600 K": 2.8e+21, "900 K": 2.8e+21}, "fermi_level_above_the_conduction_band_bottom_eV": {"300 K": [1.52, 1.52, 1.53, 1.61], "600 K": [1.53, 1.53, 1.53, 1.62], "900 K": [1.53, 1.53, 1.54, 1.62]}, "conductivity_mass_in_electron_masses": {"300 K": [0.3, 0.3, 0.3, 0.3], "600 K": [0.3, 0.3, 0.3, 0.31], "900 K": [0.3, 0.3, 0.3, 0.31]}, "seebeck_mass_in_electron_masses": {"300 K": [0.54, 0.54, 0.55, 0.56], "600 K": [0.54, 0.54, 0.54, 0.55], "900 K": [0.54, 0.54, 0.54, 0.55]}, "overlap_of_these_bands_eV": 2.46}, "structure": {"cell": {"a": 6.766}, "sites": [["Li", "8c", 0.25, 0.25, 0.25], ["Mg", "4a", 0, 0, 0], ["Pb", "4b", 0.5, 0.5, 0.5]], "relaxed_in": "r²SCAN", "starting_structure": "a measured one from the Crystallography Open Database"}, "ground_state": {"method": "r²SCAN", "program": "dft", "energy_above_hull_meV_per_atom": 34, "magnetic_order": "none"}, "notes_on_the_results": {"notes": ["The undoped crystal's own electrons and holes change the coefficient by 10 μV/K or more up to 10²¹ per cm³ at 300 K, up to 10²¹ at 600 K and up to 10²¹ at 900 K, and the second set's often at heavier doping and lower temperature too. Those values, of which some even have their sign reversed, hang on the overlap, and on giving electrons and holes the same relaxation time. r²SCAN can close a real gap. HSE06 gives these bands no gap.", "The bands have an overlap of 2.46 eV, against an overlap of 2.08 eV without spin–orbit coupling. A narrow gap or an overlap can change much with the method, and these results with it.", "Within 0.3 eV of their bottom, the conduction bands have minima at X (3 valleys). Valleys with a barrier of under 15 meV between them count as one.", "BoltzTraP2 interpolated the bands from 646 k-points that symmetry leaves distinct, and misses further points in and around the overlap by about 1 meV.", "If the real crystal has a gap, even HSE06 may leave it too narrow or closed, since the structure was relaxed without one, which can move the bonds that set it.", "The undoped values hang on the overlap, and the coefficient above all on the assumption that electrons and holes have the same relaxation time. At 300, 600 and 900 K the two sets disagree even in its sign, so the bands alone don't settle it.", "No doping that was calculated gives the coefficient the carriers' own sign, so they have no power factor.", "The remaining notes are on the crystal's structure and ground state.", "The crystal lies 34 meV per atom above another structure of this formula, one built by analogy with a form of Li₂MgSi, in space group P-43m."]}, "run_times": {"this_property": ["r²SCAN+SOC single point with band energies (4 atoms, 9×9×9 k-mesh, bands at 29 k-points): 10 s on 4 vCPUs (Intel Xeon).", "r²SCAN+SOC single point with band energies, 3 runs (4 atoms, 9×9×9 k-mesh): from 5 s (bands at 152 k-points) to 10 s (bands at 249 k-points) on 16 vCPUs, summing to 20 s.", "BoltzTraP2, band interpolation and Boltzmann transport (4 atoms, 6 bands, 646 irreducible k-points): 39 s on 4 vCPUs (AMD EPYC).", "BoltzTraP2, band interpolation and search for valleys (4 atoms, 6 bands, 646 irreducible k-points): 30 s on 4 vCPUs (AMD EPYC).", "Together these used 11 vCPU-minutes."]}}